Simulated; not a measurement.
{"series": "Ions by the loss of acac from Rh(acac)ₙ, in the gas", "what_changes": "the number of acac ligands, n", "about": "These values are gathered from the members' own records, and the series may have further members that aren't given here. A pair of members is compared in the methods that have both. The methods disagree on it if two put it in opposite orders, each by more than any stated margin, and it's otherwise too close to tell if one is within that margin. Signs are counted likewise. A percentage is null where the mean size is within the margin. Agreement between methods doesn't show that they're right.", "quantities": [{"quantity": "the threshold at 0 K of dissociative attachment, with the electron on what is lost, in eV", "methods_and_checks": ["A threshold is the least energy that an electron has to bring for the parts at rest, with no barrier or resonance calculated, and a negative one means that the step gives out energy. Single points in PySCF, in a triple-zeta basis with diffuse functions (quadruple zeta for CCSD(T)), on ωB97X-D3(BJ) structures, with a shared spin–orbit shift and, unless the value is vertical, zero-point energy. A member may never have been made. Each ion has the lowest form that any start reached. Other isomers weren't searched for, and may lie lower. Thresholds of attachment aren't checked against measurements."], "members": [{"member": "e⁻ + Rh(acac) → Rh + acac⁻", "note": "The methods disagree on the spin of Rh(acac): the triplet is lower in B2GP-PLYP-D3(BJ), by up to 0.03 eV. The relaxed Rh(acac) is taken as the singlet in every method. In ωB97M-V, Rh(acac) is a mixture of spins (⟨S²⟩ is 0.41, against 0.00 for a pure singlet), and no energy is corrected for that. Its own record has more doubts.", "ωB97M-V": 0.75, "PBE0-D3(BJ)": 0.53, "r²SCAN-D4": 0.69, "B2GP-PLYP-D3(BJ)": 0.51, "CCSD(T)": 0.6}, {"member": "e⁻ + Rh(acac)2 → Rh(acac) + acac⁻", "note": "The methods disagree on the spin of Rh(acac): the triplet is lower in B2GP-PLYP-D3(BJ), by up to 0.03 eV. The relaxed Rh(acac) is taken as the singlet in every method. In ωB97M-V, Rh(acac) is a mixture of spins (⟨S²⟩ is 0.41, against 0.00 for a pure singlet), and no energy is corrected for that.", "ωB97M-V": 1.23, "PBE0-D3(BJ)": 1.34, "r²SCAN-D4": 1.53, "B2GP-PLYP-D3(BJ)": 1.38}, {"member": "e⁻ + Rh(acac)3 → Rh(acac)2 + acac⁻", "ωB97M-V": 0.13, "PBE0-D3(BJ)": 0.17, "r²SCAN-D4": 0.52, "B2GP-PLYP-D3(BJ)": 0.32}], "agreement": {"margin": 0.05, "all methods": {"on_each_member's_sign": {"agree": 3, "disagree": 0}, "on_each_pair's_order": {"agree": 3, "disagree": 0}}, "PBE0-D3(BJ) against ωB97M-V": {"on_each_member's_sign": {"agree": 3, "disagree": 0}, "on_each_pair's_order": {"agree": 3, "disagree": 0}, "mean_difference": -0.0233, "mean_absolute_difference_as_percent_of_the_mean_size": 17.5, "mean_absolute_difference_in_changes_between_members_as_percent_of_their_mean_size": 30.0}, "r²SCAN-D4 against ωB97M-V": {"on_each_member's_sign": {"agree": 3, "disagree": 0}, "on_each_pair's_order": {"agree": 3, "disagree": 0}, "mean_difference": 0.21, "mean_absolute_difference_as_percent_of_the_mean_size": 35.5, "mean_absolute_difference_in_changes_between_members_as_percent_of_their_mean_size": 40.9}, "B2GP-PLYP-D3(BJ) against ωB97M-V": {"on_each_member's_sign": {"agree": 3, "disagree": 0}, "on_each_pair's_order": {"agree": 3, "disagree": 0}, "mean_difference": 0.0333, "mean_absolute_difference_as_percent_of_the_mean_size": 27.5, "mean_absolute_difference_in_changes_between_members_as_percent_of_their_mean_size": 39.1}}}, {"quantity": "the threshold at 0 K of dissociative ionisation, in eV", "methods_and_checks": ["A threshold is the least energy that an electron has to bring for the parts at rest, with no barrier or resonance calculated, and a negative one means that the step gives out energy. Single points in PySCF, in a triple-zeta basis with diffuse functions (quadruple zeta for CCSD(T)), on ωB97X-D3(BJ) structures, with a shared spin–orbit shift and, unless the value is vertical, zero-point energy. A member may never have been made. Each ion has the lowest form that any start reached. Other isomers weren't searched for, and may lie lower. The check that follows covers only the members that are marked as within it. On 16 measured thresholds of dissociative ionisation (of halomethanes, three hydrides and three carbonyls), ωB97M-V is off by a mean of 0.25 eV (2.1%), which passes the limit of 3% that was set beforehand, as do its trends."], "members": [{"member": "e⁻ + Rh(acac) → Rh⁺ + acac + 2 e⁻", "note": "The methods disagree on the spin of Rh(acac): the triplet is lower in B2GP-PLYP-D3(BJ), by up to 0.03 eV. The relaxed Rh(acac) is taken as the singlet in every method. CCSD(T) is unsure, since its triples move it by 0.61 eV for this value. Its own record has more doubts.", "ωB97M-V": 10.57, "PBE0-D3(BJ)": 10.74, "r²SCAN-D4": 11.1, "B2GP-PLYP-D3(BJ)": 10.72, "CCSD(T)": 10.78}, {"member": "e⁻ + Rh(acac)2 → Rh(acac)⁺ + acac + 2 e⁻", "ωB97M-V": 10.92, "PBE0-D3(BJ)": 10.85, "r²SCAN-D4": 10.96, "B2GP-PLYP-D3(BJ)": 11.07}, {"member": "e⁻ + Rh(acac)3 → Rh(acac)2⁺ + acac + 2 e⁻", "note": "The methods disagree on the spin of Rh(acac)2⁺: the triplet is lower in PBE0-D3(BJ) and r²SCAN-D4, by up to 0.16 eV. The relaxed Rh(acac)2⁺ is taken as the singlet in every method.", "ωB97M-V": 10.37, "PBE0-D3(BJ)": 10.2, "r²SCAN-D4": 10.33, "B2GP-PLYP-D3(BJ)": 10.47}], "agreement": {"margin": 0.05, "all methods": {"on_each_member's_sign": {"agree": 3, "disagree": 0}, "on_each_pair's_order": {"agree": 2, "disagree": 1}}, "PBE0-D3(BJ) against ωB97M-V": {"on_each_member's_sign": {"agree": 3, "disagree": 0}, "on_each_pair's_order": {"agree": 3, "disagree": 0}, "mean_difference": -0.0233, "mean_absolute_difference_as_percent_of_the_mean_size": 1.3, "mean_absolute_difference_in_changes_between_members_as_percent_of_their_mean_size": 61.8}, "r²SCAN-D4 against ωB97M-V": {"on_each_member's_sign": {"agree": 3, "disagree": 0}, "on_each_pair's_order": {"agree": 2, "disagree": 1}, "mean_difference": 0.177, "mean_absolute_difference_as_percent_of_the_mean_size": 1.9, "mean_absolute_difference_in_changes_between_members_as_percent_of_their_mean_size": 103.6}, "B2GP-PLYP-D3(BJ) against ωB97M-V": {"on_each_member's_sign": {"agree": 3, "disagree": 0}, "on_each_pair's_order": {"agree": 3, "disagree": 0}, "mean_difference": 0.133, "mean_absolute_difference_as_percent_of_the_mean_size": 1.3, "mean_absolute_difference_in_changes_between_members_as_percent_of_their_mean_size": 9.1}}}, {"quantity": "the threshold at 0 K of dissociative attachment, with the electron on what remains, in eV", "methods_and_checks": ["A threshold is the least energy that an electron has to bring for the parts at rest, with no barrier or resonance calculated, and a negative one means that the step gives out energy. Single points in PySCF, in a triple-zeta basis with diffuse functions (quadruple zeta for CCSD(T)), on ωB97X-D3(BJ) structures, with a shared spin–orbit shift and, unless the value is vertical, zero-point energy. A member may never have been made. Each ion has the lowest form that any start reached. Other isomers weren't searched for, and may lie lower. Thresholds of attachment aren't checked against measurements."], "members": [{"member": "e⁻ + Rh(acac) → Rh⁻ + acac", "note": "The methods disagree on the spin of Rh(acac): the triplet is lower in B2GP-PLYP-D3(BJ), by up to 0.03 eV. The relaxed Rh(acac) is taken as the singlet in every method. In ωB97M-V, Rh(acac) is a mixture of spins (⟨S²⟩ is 0.41, against 0.00 for a pure singlet), and no energy is corrected for that. Its own record has more doubts.", "ωB97M-V": 2.46, "PBE0-D3(BJ)": 2.3, "r²SCAN-D4": 2.39, "B2GP-PLYP-D3(BJ)": 2.35, "CCSD(T)": 2.21}, {"member": "e⁻ + Rh(acac)2 → Rh(acac)⁻ + acac", "note": "The methods disagree on the spin of Rh(acac)⁻: the quartet is lower in B2GP-PLYP-D3(BJ), by up to 0.12 eV. The relaxed Rh(acac)⁻ is taken as the doublet in every method. In ωB97M-V, Rh(acac)⁻ is a mixture of spins (⟨S²⟩ is 1.20, against 0.75 for a pure doublet), and no energy is corrected for that.", "ωB97M-V": 3.4, "PBE0-D3(BJ)": 3.4, "r²SCAN-D4": 3.48, "B2GP-PLYP-D3(BJ)": 3.67}, {"member": "e⁻ + Rh(acac)3 → Rh(acac)2⁻ + acac", "ωB97M-V": 1.41, "PBE0-D3(BJ)": 1.44, "r²SCAN-D4": 1.69, "B2GP-PLYP-D3(BJ)": 1.45}], "agreement": {"margin": 0.05, "all methods": {"on_each_member's_sign": {"agree": 3, "disagree": 0}, "on_each_pair's_order": {"agree": 3, "disagree": 0}}, "PBE0-D3(BJ) against ωB97M-V": {"on_each_member's_sign": {"agree": 3, "disagree": 0}, "on_each_pair's_order": {"agree": 3, "disagree": 0}, "mean_difference": -0.0433, "mean_absolute_difference_as_percent_of_the_mean_size": 2.6, "mean_absolute_difference_in_changes_between_members_as_percent_of_their_mean_size": 9.5}, "r²SCAN-D4 against ωB97M-V": {"on_each_member's_sign": {"agree": 3, "disagree": 0}, "on_each_pair's_order": {"agree": 3, "disagree": 0}, "mean_difference": 0.0967, "mean_absolute_difference_as_percent_of_the_mean_size": 5.9, "mean_absolute_difference_in_changes_between_members_as_percent_of_their_mean_size": 17.6}, "B2GP-PLYP-D3(BJ) against ωB97M-V": {"on_each_member's_sign": {"agree": 3, "disagree": 0}, "on_each_pair's_order": {"agree": 3, "disagree": 0}, "mean_difference": 0.0667, "mean_absolute_difference_as_percent_of_the_mean_size": 5.8, "mean_absolute_difference_in_changes_between_members_as_percent_of_their_mean_size": 19.1}}}]}